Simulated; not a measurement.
{"formula": "Ta3Pd2", "space_group": "I4/mmm", "property": "surface energy and work function", "of": {"face": "(0 0 1)", "termination": "Pd, with Ta at 1.41 Å beneath it as cut"}, "method": {"name": "r²SCAN on a slab", "program": "dft", "known_error": "In our r²SCAN tests, work functions were 0.2 eV too low on average and up to 0.7 (37 faces of 16 crystals), and five elements' mean surface energies within 21% of measurement; compounds' are untested."}, "notes": ["The surface stress is rough: in our test on one face of a metal, it went from 0.8 to 1.9 N/m with the mesh and the thickness.", "The cut breaks 37.2 Pd–Pd (2.82 Å) and 18.6 Ta–Pd (3.01 Å) bonds per nm², for the two new faces together.", "The slab is bare and stoichiometric. A learned potential (PET-OMat) chose its cut and starting positions, from which r²SCAN relaxed it. A reconstruction may have been missed, and no other thickness was tried.", "The values leave out spin–orbit coupling."], "structure": {"cell": {"a": 3.279, "c": 15.525}, "sites": [["Ta", "2a", 0, 0, 0], ["Ta", "4e", 0, 0, 0.3923], ["Pd", "4e", 0, 0, 0.1984]], "relaxed_in": "r²SCAN", "starting_structure": "a calculated one from the Open Quantum Materials Database", "slab": {"atoms": 10, "thickness_A": 15.5, "surface_cell": {"a": 3.28, "b": 3.28, "gamma": 90.0}}}, "values": {"surface_energy_J_per_m2": 1.83, "work_function_eV": 4.43, "tensile_surface_stress_averaged_over_directions_N_per_m": 2.2, "outer_atoms_move_out_from_slab_middle_A": {"Pd": -0.03}}, "ground_state": {"method": "r²SCAN", "program": "dft", "energy_above_hull_meV_per_atom": 2, "magnetic_order": "none"}, "run_times": {"this_property": ["The learned potential PET-OMat, first guess at the structure, which DFT may not use (5 atoms): 7 s on 4 vCPUs (Intel Xeon).", "The learned potential PET-OMat, screening and relaxations of candidate slabs, 3 runs (at most 112 atoms): from 29 s (1 face) to 78 s (14 faces) on 16 vCPUs, summing to 2.7 min.", "r²SCAN relaxation in a fixed cell, 5 runs (cell with vacuum): from 10 s (10 atoms, 121 k-points, 5 steps) to 2.4 min (30 atoms, 44 k-points, 7 steps) on 16 vCPUs (Intel Xeon), summing to 8.7 min.", "r²SCAN single point, 4 runs: from 43 s (10 atoms, 289 k-points, cell with vacuum) to 1.9 min (5 atoms, 2,499 k-points) on 4 vCPUs (Intel Xeon), summing to 5.5 min.", "r²SCAN single point, 6 runs: from 28 s (10 atoms, 1,224 k-points) to 2.1 min (60 atoms, 51 k-points, cell with vacuum) on 16 vCPUs, summing to 7.2 min.", "Together these used 5.3 vCPU-hours.", "These runs were for 5 cuts of its faces together."]}}